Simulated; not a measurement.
{"film": "amorphous In–Ga–Zn oxide (In:Ga:Zn = 2:1:2)", "defect": "one added Cl", "series": "Added Cl atoms in amorphous In–Ga–Zn oxide (In:Ga:Zn = 2:1:2), from site to site", "method": "Plane-wave PAW DFT in our DFT code, at the one k-point (¼, ¼, ¼) and at the film's own fixed lattice. r²SCAN found the structures, with the middle of a smooth cutoff at 330 eV in the searches and then at 540 eV. HSE06, DD-PBE0 and HISS are single points at those structures, at 510 eV. DD-PBE0 has 1/ε∞ = 0.265 of exact exchange, by the film's calculated ε∞, and HISS is a double range-separated hybrid. An even number of electrons was relaxed without spin, and then tested for a lower magnetic state in r²SCAN, but not in the hybrids. \"HSE06, relaxed\" is no single point, but has each structure converged again in HSE06. At each charge DFT relaxed starting structures about the site. Where a first round of those gave a form of the wanted sort, with an even number of electrons, a learned potential proposed more. The lowest form of that sort was taken, which needn't be the lowest in the cell. Where hops were searched, it then settled, step by step, into any lower minimum that it reaches with its charge kept, either over less than 0.2 eV or, if that minimum is no hop away, by a way no higher than its lowest hop. The film wasn't annealed about it. Only the ion Cl⁻ was searched, between the film's atoms or in the place of an O that it pushes out. The first starts lay within about 3.5 Å of the chosen O, and were followed wherever they relaxed to. A formation energy has the Fermi level at the same method's conduction edge, counts Cl from ½Cl₂ at rest, and has Kumagai and Oba's correction for a charge's images. The edges are from a 2×2×2 mesh through Γ. Electrons that spread over more than a quarter of the atoms are the band's, and give no value. Atoms' charges and spins, lengths and harmonic wavenumbers are r²SCAN's, the last with all but the defect's own atoms held. A free energy adds the ideal gases, those atoms' modes and an O₂'s spin states, less the chosen O's three modes for each O of the film that those atoms include or replace, and no other change in the film's vibrations or edges. To see whether the glass itself had relaxed, each of r²SCAN's forms was undone and relaxed, which can miss a gain. A form one hop away wasn't, and may include one. It's the end of a hop that was recorded, and others may end lower. In, Ga and Zn count as bonded to O, F or N within 2.65, 2.35 and 2.5 Å, and to Cl within 0.35 more. Two anions are bonded within 2.1 Å, or 2.3 with Cl. A metal's count of O leaves out an added O₂. Its bond to O is broken or made if it passes that length by 0.15 Å on both sides. Coordinates are in Å from the middle of the defect's anions, or from the O that has most of a lone hole, as are a form's distances to the chosen site and to other forms. The film's change leaves out any atom that is added or taken out, with its bonds.", "film's_making": "The film is modelled by 7 cubic, periodic and stoichiometric cells of 161 atoms, with no surface and no hydrogen of their own. A learned potential cooled each from a melt, at 10 K/ps from 1,900 to 700 K, at no pressure. 1 more of this film's cells was dropped for beginning to crystallise. r²SCAN relaxed the cells to zero pressure, though a cube keeps a shear stress of about 1 GPa, and aged them: it put a vacancy (neutral, and +2) or a proton at each O, or a hydride beside each metal atom, relaxed, undid that and relaxed again, and kept any form that was over 0.04 eV lower with no O–O or metal–metal bond. A wider search can still find lower ones. A sputtered or ALD film isn't made so, and its structure may differ.", "known_errors": "At 30 sites of ten such defects in three compositions, r²SCAN's search was repeated with up to twice the starts and other random shakes. Of their 55 forms, 51 kept their energy within 0.05 eV. The other four differed by 0.3 to 0.5 eV (20 to 35% of r²SCAN's mean gap), two each way, so a search can miss a lower form. In cells four times as large, relaxed again in r²SCAN at the lower cutoff and with no new search, 55 formation energies moved by 0.13 eV, and 39 levels by 0.12 (root mean squares; both about 9% of that gap). Those of charged added O, of two holes and of two trapped electrons moved by up to 0.5. At the same structures, 16 r²SCAN levels differed in VASP by 0.04 eV, and 47 formation energies by 0.08 (root mean squares; 3 and 6% of that gap).", "lab_check": "No energy or level of this defect in an amorphous film was compared with a measurement, so those and their trends with composition are unchecked. In crystals, the enthalpies of making ZnCl₂, GaCl₃ and InCl₃ from their metals' oxides and Cl₂, with O₂ given off, were compared with measured ones, at 298 K and with r²SCAN's harmonic modes. HSE06's were 0.06 eV off for each Cl (a root mean square; 25% of these small enthalpies), within our bar of 0.2 eV, r²SCAN's 28%, DD-PBE0's 24% and HISS's 9%. HSE06's changes between metals were off by 12% of the measured changes, within our bar of 50%. None has dispersion, which would lower these open crystals, so errors may cancel there. HSE06's gap of amorphous InGaZnO₄ is 21% under measured ones, and DD-PBE0's and HISS's are 8 to 9% over.", "cell": {"atoms": "In28 Ga14 Zn28 O91", "side_Å": 12.71, "film's_density_g/cm³": 6.03}, "site": "cell 2, site 93, an O that was chosen at random, apart from its cell's others", "cell's_gap_eV": {"r²SCAN": 1.16, "HSE06": 2.25, "DD-PBE0": 3.09, "HISS": 3.15, "HSE06, relaxed": 2.33}, "calculated_static_permittivity_in_the_correction": 13.2, "charges": [{"charge": "−1", "starting_structures": "45", "it_is": "a chloride ion", "its_anions": [{"atom": "Cl", "its_metals_(and_how_many_O_each_has)": "Zn at 2.26 Å (3 O), Ga at 2.37 Å (5 O)", "Bader_charge_e": -0.64}], "from_the_chosen_site_Å": 3.07, "film's_change": {"furthest_move": "O by 1.56 Å", "move_over_0.5_Å": "3 O and 1 In", "bonds_broken": "1 In–O and 2 Zn–O", "bonds_made": "3 In–O"}, "atoms_within_3.5_Å_xyz": "Cl 0.00 0.00 0.00; Zn 1.78 1.39 0.06; Ga 0.27 -1.28 1.98; O -0.43 -2.70 0.50; O -2.20 0.21 -1.93; O 0.04 2.47 -1.58; O 2.17 -1.62 1.23; O -2.02 1.96 1.12; O 0.62 0.38 2.97; O 0.91 -1.64 -2.44; In 1.40 -2.70 -0.52; In -1.96 2.21 -0.96; Zn -0.86 -0.81 -3.04; O 1.01 2.96 1.04; O 2.70 1.04 -1.62; O -1.51 -1.07 2.77", "its_own_atoms'_wavenumbers_cm⁻¹": [286, 252, 173], "formation_energy_eV": {"r²SCAN": -0.29, "HSE06": -0.22, "DD-PBE0": -0.64, "HISS": -0.95, "HSE06, relaxed": -0.27}, "of_which_the_images'_correction_in_r²SCAN_eV": 0.07, "to_add_for_a_free_energy_eV": {"against": "1 bar of Cl₂", "100 °C": 0.36}}], "notes": ["At charge −1, the film doesn't go back once the defect is undone, but in r²SCAN stays 0.20 eV over where it began."], "note_on_the_runs": "A run of rough relaxations has up to four, with the time of all and the steps of the longest.", "run_times": ["rough r²SCAN relaxations of a search, in our DFT code, 13 runs (161 to 162 atoms): 86 to 825 s each on 4 vCPUs (AMD EPYC).", "relaxations with a learned potential, and not DFT (162 atoms): 7 s on one shared H100.", "r²SCAN relaxation and single point, in our DFT code, 2 runs (161 to 162 atoms): 321 to 372 s each on 8 vCPUs (AMD EPYC 9755).", "single points in HSE06, DD-PBE0, HISS, with the search for lower states, in our DFT code (162 atoms): 61 s on one H100.", "HSE06 relaxation and single point, in our DFT code (162 atoms): 22 s on one H100.", "r²SCAN force constants by finite differences, in our DFT code, 2 runs (161 to 162 atoms): 159 to 379 s each on 8 vCPUs (AMD EPYC, AMD EPYC 9755).", "the molecule Cl₂ in each method, with its modes, in our DFT code (2 atoms): 120 s on 8 vCPUs (AMD EPYC).", "rough r²SCAN relaxations of a search, in our DFT code (161 atoms): 52 s on 8 vCPUs (AMD EPYC).", "r²SCAN relaxation and single point, in our DFT code (161 atoms): 11 s on one H200.", "single points in HSE06, DD-PBE0, HISS, with the search for lower states, in our DFT code (161 atoms): 35 s on one H200.", "HSE06 relaxation and single point, in our DFT code (161 atoms): 22 s on one H200.", "single points in r²SCAN, HSE06, DD-PBE0, HISS, with the search for lower states, in our DFT code (161 atoms): 107 s on one H200.", "single points in HSE06, with the search for lower states, in our DFT code (161 atoms): 33 s on one H200."]}